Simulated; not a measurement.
{"formula": "Sn4GeS5", "space_group": "I4", "property": "electronic permittivity and Born charges", "method": {"name": "HSE06 perturbation theory, with the ions held, on the structure from r²SCAN", "program": "dft", "known_error": "In our tests of HSE06 on 19 crystals without moments, the electronic permittivity was typically 2% from the measured one, and at worst 35% too low."}, "notes": ["The values leave out spin–orbit coupling."], "caution": "Some of these results are doubtful; see the notes after them.", "structure": {"cell": {"a": 9.12, "c": 5.817}, "sites": [["Sn", "8c", 0.1066, 0.2988, 0], ["Ge", "2a", 0, 0, 0.4872], ["S", "2a", 0, 0, 0.0646], ["S", "8c", 0.104, 0.2838, 0.5368]], "relaxed_in": "r²SCAN", "starting_structure": "a calculated one from the Alexandria database"}, "values": {"electronic_permittivity": null, "refractive_index": null, "principal_refractive_indices": null, "birefringence": null, "reflectance_below_the_gap": null, "electronic_polarisability_Å3_per_formula_unit": null, "electronic_permittivity_tensor": null, "born_charges_e": null}, "ground_state": {"method": "r²SCAN", "program": "dft", "energy_above_hull_meV_per_atom": 113, "magnetic_order": "none"}, "notes_on_the_results": {"notes": ["Those differ slightly, which adds to the error of any difference between the runs, and can by itself fail a check.", "The numbers that follow are only as calculated, and are too unsure to count as results. The response to a field didn't converge with the k-points of our usual mesh, and no finer one was run.", "Electronic permittivity ε∞, with the ions held: 16.91 in the plane of a and b and 14.17 along c, with a mean of 15.99. Well below the gap and above the vibrations, the mean gives a refractive index of 3.999, and the birefringence is 0.348, with the lower index for a field along c.", "Born charges in e, as means over directions: Sn +4.71 (principal values +4.29, +4.70 and +5.13), Ge +4.22 (principal values +3.18, +4.74 and +4.74), S1 −4.27 (principal values −4.60, −4.60 and −3.61), S2 −4.70.", "Where the gap without exact exchange is narrow or closed, as it is here, HSE06's electronic permittivity can be far off.", "The structure's stability wasn't tested in HSE06. In r²SCAN a vibration at Γ is imaginary, at 56i cm⁻¹.", "The remaining notes are on the crystal's structure and ground state.", "At its size, the gap in r²SCAN is typically 20 to 40% too narrow, by our tests, and can be under half the real one."]}, "run_times": {"this_property": ["HSE06 single point (10 atoms, 32 k-points): 23 s on 16 vCPUs (Intel Xeon).", "HSE06 DFPT permittivity and Born charges with their ground state (10 atoms, 32 k-points): 12 min on 16 vCPUs (AMD EPYC).", "r²SCAN DFPT permittivity and Born charges with their ground state (10 atoms, 32 k-points): 3.0 min on 4 vCPUs (Intel Xeon).", "r²SCAN DFPT permittivity and Born charges with their ground state (10 atoms, 160 k-points, 8×8×8 k-mesh for the density and further k-points of its own for the field's response): 83 s on 16 vCPUs (AMD EPYC).", "Together these used 3.8 vCPU-hours."]}}